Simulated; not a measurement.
{"formula": "Sr2YCu2FeO7", "space_group": "Ima2", "property": "electronic permittivity and Born charges", "method": {"name": "HSE06 perturbation theory, with the ions held, on the structure from r²SCAN+U (U = 2.5 eV on Fe), in its magnetic order", "program": "dft", "known_error": "In our tests of HSE06 on 15 magnetic insulators, beside four in which it gave no value or didn't finish, the electronic permittivity was typically 6% from the measured one, and no crystal's mean error was much over 10%, except in two compounds of Eu, whose values were 20 and 51% too high."}, "notes": ["The indices and the reflectance, at normal incidence, hold well below the gap and above the vibrations, and the polarisability is by Clausius and Mossotti's relation. A single permittivity is a mean over directions, and the single index and the reflectance follow from the mean electronic permittivity. The principal indices are listed lowest first, and the birefringence is their spread.", "Tensors have x along a and y in the plane of a and b, and a Born tensor is that of the atom at its site's listed position, with a row for each direction of the field. An element's sites are numbered in the structure's order.", "The structure's stability wasn't tested in HSE06.", "The remaining notes are on the crystal's structure and ground state.", "r²SCAN binds monovalent Cu in oxides too weakly against divalent Cu and the metal, by about 0.1 eV for each Cu atom in our test against measurement. So it makes Cu₂O unstable against CuO and Cu, though the real one is stable.", "r²SCAN+U can choose the wrong magnetic order, or give one to a crystal that really has none."], "caution": "Some of these results are doubtful; see the notes after them.", "values": {"electronic_permittivity": 4.37, "refractive_index": 2.09, "principal_refractive_indices": [2.026, 2.113, 2.131], "birefringence": 0.105, "reflectance_below_the_gap": 0.125, "electronic_polarisability_Å3_per_formula_unit": 21.3, "electronic_permittivity_tensor": [[4.1, 0, 0], [0, 4.47, 0], [0, 0, 4.54]], "born_charges_e": [{"site": "Sr", "mean": 2.55, "tensor": [[2.68, 0.01, 0.04], [-0.13, 2.54, -0.02], [0.14, -0.06, 2.44]]}, {"site": "Y", "mean": 3.85, "tensor": [[3.97, 0.06, 0], [0.04, 3.81, 0], [0, 0, 3.77]]}, {"site": "Cu", "mean": 1.99, "tensor": [[1.28, -0.04, 0.03], [0.1, 2.39, 0.01], [0.01, -0.01, 2.3]]}, {"site": "Fe", "mean": 2.69, "tensor": [[3.29, 0, 0], [0, 2.08, -0.01], [0, 0.41, 2.69]]}, {"site": "O1", "mean": -2.04, "tensor": [[-1.6, 0, 0], [0, -1.88, 0.45], [0, 0.64, -2.63]]}, {"site": "O2", "mean": -2.3, "tensor": [[-1.92, -0.02, -0.01], [-0.01, -2.55, 0.35], [-0.01, 0.33, -2.44]]}, {"site": "O3", "mean": -2.24, "tensor": [[-1.84, 0, 0.01], [-0.01, -2.45, -0.32], [0.01, -0.37, -2.42]]}, {"site": "O4", "mean": -2.25, "tensor": [[-3.02, 0.48, 0.27], [0.59, -1.94, -0.11], [0.17, -0.02, -1.79]]}]}, "structure": {"cell": {"a": 22.99, "b": 5.452, "c": 5.377}, "sites": [["Sr", "8c", 0.1499, 0.0134, 0], ["Y", "4a", 0, 0, 0.0032], ["Cu", "8c", 0.0713, 0.5004, 0.0035], ["Fe", "4b", 0.25, 0.5669, 0.9555], ["O", "4b", 0.25, 0.6138, 0.6028], ["O", "8c", 0.0615, 0.2471, 0.251], ["O", "8c", 0.0644, 0.748, 0.2558], ["O", "8c", 0.1743, 0.0394, 0.5213]], "relaxed_in": "r²SCAN+U (U = 2.5 eV on Fe)", "starting_structure": "a calculated one from the Materials Project"}, "ground_state": {"method": "r²SCAN+U", "program": "dft", "energy_above_hull_meV_per_atom": 7, "magnetic_order": "antiferromagnetic"}, "notes_on_the_results": {"notes": ["Where the gap without exact exchange is narrow or closed, as it is here, HSE06's electronic permittivity can be far off.", "The remaining notes are on the crystal's structure and ground state.", "Learned potentials relaxed some other structures of this formula and put them higher, and DFT didn't calculate them, so one may still be lower.", "The crystal has moments on Cu, which has no U, and in our tests on such compounds the gap in r²SCAN+U was typically a third of HSE06's."]}, "run_times": {"this_property": ["HSE06 single point (26 atoms, 25 k-points, spin-polarised): 77 s on 16 vCPUs (AMD EPYC).", "HSE06 DFPT permittivity and Born charges with their ground state (26 atoms, 25 k-points, further k-points of its own for the field's response, spin-polarised): 9.0 min on 32 vCPUs (AMD EPYC).", "Together these used 5.1 vCPU-hours."]}}